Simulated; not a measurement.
{"formula": "Fe4Rh", "space_group": "C2/m", "property": "orbital make-up of the electronic states", "method": {"name": "r²SCAN, with Löwdin's projections of the states", "program": "our DFT code", "known_error": "In our tests on 61 crystals, our DFT code and VASP agreed within 0.05 eV on a centre and 1 point on a share nine times in ten, but another choice of orbitals often changes a share by 10 to 60% of itself, and typically moves a centre by 0.1 eV, or by 0.3 for an early metal's d and 0.7 for a metal's p."}, "notes": ["Our DFT code projects the states on free atoms' orbitals, made orthogonal by Löwdin's method, and our own script averages over energy, so counts and shares are approximate.", "A shell's centre is the mean energy of the middle 80% of its filled states, over all its element's atoms, and its marks are the means around their 10% and 90% points. Its count includes its share of the bonds, so a formally empty shell has one too.", "Energies are from the Fermi level, and states are counted down to −12 eV. A shell may have gaps between its marks, so its centre is a mean and needn't be a level. Weight in a distant band can pull a mark far out, and the centre too.", "Densities of states are of both spins, and are converged to about 5%, except beside narrow peaks and in dips. Those at the Fermi level are averaged over about 0.1 eV, so beside a steep edge they take in its tail.", "The rest of the states lies in shells that aren't named, such as most elements' outer s, or in no orbital, as between the atoms. Most metals' empty p shells aren't projected on, so their neighbours' counts and shares take in part of that weight.", "The remaining notes are on the crystal's structure and ground state.", "Another structure of this formula, one from Alexandria in space group I4/m, lies 47 meV per atom below the crystal.", "r²SCAN puts the magnetic metals Cr, Fe and Co too low in energy beside many of their compounds, so one that has been made can seem unstable, most of all where that element is among its competing phases.", "r²SCAN can give a metal moments that are too large, or that the real one lacks, and can choose the wrong order."], "caution": "The crystal's structure or ground state is in some doubt; see the notes after the results.", "structure": {"cell": {"a": 11.891, "b": 4.08, "c": 2.594, "beta": 97.97}, "sites": [["Fe", "4i", 0.2031, 0, 0.8032], ["Fe", "4i", 0.3978, 0, 0.5905], ["Rh", "2a", 0, 0, 0]], "relaxed_in": "r²SCAN", "starting_structure": "a calculated one from the Alexandria database"}, "values": {"filled_shells": {"Fe 3d": {"electrons_per_atom": 6.7, "centre_eV": -2.63, "lower_mark_eV": -4.7, "upper_mark_eV": -0.8}, "Rh 4d": {"electrons_per_atom": 8.3, "centre_eV": -3.17, "lower_mark_eV": -5.3, "upper_mark_eV": -1.0}}, "states_at_the_fermi_level_per_eV_per_atom": 0.42, "mean_states_per_eV_per_atom_in_ranges_from_the_fermi_level": {"−1.5 to 0 eV": 1.19, "−0.3 to 0 eV": 0.54, "0 to 0.3 eV": 0.38, "0 to 1.5 eV": 0.6}, "shares_at_the_fermi_level_percent": {"Fe 3d": 68, "Rh 4d": 12, "the rest": 20}, "states_at_the_fermi_level_per_eV_per_atom_of_its_element": {"Fe 3d": 0.36, "Rh 4d": 0.26}}, "ground_state": {"method": "r²SCAN", "program": "our DFT code", "energy_above_hull_meV_per_atom": 54, "magnetic_order": "ferromagnetic"}, "notes_on_the_results": {"notes": ["Within 1.5 eV of the Fermi level the density of states, per eV and atom and averaged over about 0.1 eV, is highest (1.67) at −1.05 eV. Within 1.5 eV of the Fermi level it is lowest (0.35) at +0.15 eV.", "The remaining notes are on the crystal's structure and ground state.", "The ground state leaves out spin–orbit coupling, which is strong on Rh, and can change or remove the moments, and with them the order and any gap."]}, "run_times": {"this_property": ["Our DFT code, r²SCAN single point with density of states (5 atoms, 1,134 k-points, 7,225-point k-mesh for the density of states, spin-polarised): 32 s on 16 vCPUs (AMD EPYC)."]}}